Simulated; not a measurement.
{"formula": "Na2MnP2O7", "space_group": "P-1", "property": "electric field gradients and quadrupole couplings", "method": {"name": "r²SCAN+U (U = 1.7 eV on Mn)", "program": "dft", "known_error": "In our tests on 74 crystals, none a known magnet or with a U, 83 quadrupole couplings lay typically 10% from the measured ones, but small ones can be far off, and in four salts with nearly degenerate d orbitals Fe's Mössbauer splittings were mostly 1.6 to 3 times too large."}, "notes": ["The gradients are for atoms at rest. Vzz is the tensor's principal value of largest size. A coupling is the size of eQVzz/h, for the isotope's tabulated quadrupole moment Q (Stone, IAEA, INDC(NDS)-0833, 2021). A site's number counts its element's sites in the structure's order.", "The gradients are those of the magnetic state, whose order, uneven filling of the orbitals or slight distortion can give a site a gradient or an asymmetry that the structure's symmetry forbids. Where it makes a site's atoms differ, the largest is given. An NQR line leaves out the hyperfine field of that order, which would split it.", "The remaining notes are on the crystal's structure and ground state.", "In our tests on oxides of divalent Mn or Ni, the gap in r²SCAN with a U was mostly too narrow, by up to 1.8 eV.", "r²SCAN+U can choose the wrong magnetic order, or give one to a crystal that really has none."], "caution": "Some of these results are doubtful; see the notes after them.", "values": {"sites": {"Na1": {"Vzz_1e21_V_per_m2": 0.77, "asymmetry": 0.95, "Vzz_axis": "at 88° to its shortest bond (to O)", "isotope": "23Na", "quadrupole_coupling_size_MHz": 1.94, "highest_NQR_line_MHz": 1.11}, "Na2": {"Vzz_1e21_V_per_m2": -1.39, "asymmetry": 0.85, "Vzz_axis": "towards a neighbouring O", "isotope": "23Na", "quadrupole_coupling_size_MHz": 3.5, "highest_NQR_line_MHz": 1.95}, "Mn": {"Vzz_1e21_V_per_m2": -1.63, "asymmetry": 0.94, "isotope": "55Mn", "quadrupole_coupling_size_MHz": 13.0, "highest_NQR_line_MHz": 3.48}, "P1": {"Vzz_1e21_V_per_m2": 5.98, "asymmetry": 0.28}, "P2": {"Vzz_1e21_V_per_m2": 7.43, "asymmetry": 0.25}, "O1": {"Vzz_1e21_V_per_m2": 8.63, "asymmetry": 0.46, "isotope": "17O", "quadrupole_coupling_size_MHz": 5.34, "highest_NQR_line_MHz": 1.54}, "O2": {"Vzz_1e21_V_per_m2": 8.78, "asymmetry": 0.07, "isotope": "17O", "quadrupole_coupling_size_MHz": 5.44, "highest_NQR_line_MHz": 1.63}, "O3": {"Vzz_1e21_V_per_m2": 8.54, "asymmetry": 0.36, "isotope": "17O", "quadrupole_coupling_size_MHz": 5.29, "highest_NQR_line_MHz": 1.55}, "O4": {"Vzz_1e21_V_per_m2": 8.64, "asymmetry": 0.15, "isotope": "17O", "quadrupole_coupling_size_MHz": 5.35, "highest_NQR_line_MHz": 1.6}, "O5": {"Vzz_1e21_V_per_m2": 7.99, "asymmetry": 0.24, "isotope": "17O", "quadrupole_coupling_size_MHz": 4.95, "highest_NQR_line_MHz": 1.47}, "O6": {"Vzz_1e21_V_per_m2": 13.6, "asymmetry": 0.36, "isotope": "17O", "quadrupole_coupling_size_MHz": 8.41, "highest_NQR_line_MHz": 2.46}, "O7": {"Vzz_1e21_V_per_m2": 8.86, "asymmetry": 0.26, "isotope": "17O", "quadrupole_coupling_size_MHz": 5.48, "highest_NQR_line_MHz": 1.62}}}, "structure": {"cell": {"a": 5.319, "b": 6.569, "c": 9.407, "alpha": 109.88, "beta": 95.32, "gamma": 106.5}, "sites": [["Na", "2i", 0.1275, 0.2827, 0.0367], ["Na", "2i", 0.349, 0.645, 0.7316], ["Mn", "2i", 0.0865, 0.0975, 0.3611], ["P", "2i", 0.2552, 0.6627, 0.3899], ["P", "2i", 0.4288, 0.8267, 0.1318], ["O", "2i", 0.0616, 0.7998, 0.4187], ["O", "2i", 0.1005, 0.406, 0.3303], ["O", "2i", 0.2644, 0.9878, 0.164], ["O", "2i", 0.2718, 0.0458, 0.8261], ["O", "2i", 0.3254, 0.6412, 0.9713], ["O", "2i", 0.3773, 0.6822, 0.2434], ["O", "2i", 0.4852, 0.744, 0.524]], "relaxed_in": "r²SCAN+U (U = 1.7 eV on Mn)", "starting_structure": "a calculated one from the Materials Project"}, "ground_state": {"method": "r²SCAN+U", "program": "dft", "energy_above_hull_meV_per_atom": 3, "magnetic_order": "antiferromagnetic"}, "notes_on_the_results": {"notes": ["Where the asymmetry is near 1, Vzz's sign and axis say little."]}, "run_times": {"this_property": ["r²SCAN+U single point with electric field gradients (48 atoms, 80 k-points, spin-polarised): 85 s on 16 vCPUs (AMD EPYC)."]}}